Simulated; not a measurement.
{"formula": "Cu2MgSiSe4", "space_group": "Pmn2_1", "property": "vacancy", "of": {"defect": "Si vacancy", "ends_as": "Cu on Si's site beside a vacancy of Cu", "charge": 0}, "method": {"name": "r²SCAN supercell, relaxed in a fixed cell", "program": "dft", "known_error": "In 25 pure metals the vacancy's energy was 0.3 eV from the measured one on average and up to 1.1 eV off, and five vacancies other than O's in compounds with a gap were 0.2 to 1.1 eV too low; no alloy or metallic compound was checked, and of magnetic compounds only two oxides, whose O vacancies were 0.3 and 0.9 eV too high."}, "notes": ["It is in a supercell of 64 atoms that repeats every 12.3 Å.", "In the compound the chemical potential of Si is at most its element's, and wherever it is lower, the vacancy costs less by as much.", "This functional tends to spread holes that may really be localised, with a distortion and a deep level, and no starting structure was made to localise a single one.", "Only the neutral defect was calculated, though in a crystal with a gap a charged one may cost less.", "The remaining notes are on the crystal's structure and ground state.", "r²SCAN puts Cu's and Ag's filled d levels too high, so such a compound's gap is typically 0.6 to 1.1 eV too narrow, and can close."], "caution": "Some of these results are doubtful; see the notes after them.", "structure": {"cell": {"a": 7.955, "b": 6.782, "c": 6.514}, "sites": [["Cu", "4b", 0.2474, 0.177, 0], ["Mg", "2a", 0, 0.3461, 0.4889], ["Si", "2a", 0, 0.6764, 0.9913], ["Se", "2a", 0, 0.3533, 0.8868], ["Se", "2a", 0, 0.6967, 0.344], ["Se", "4b", 0.2315, 0.8409, 0.8678]], "relaxed_in": "r²SCAN", "starting_structure": "a measured one from the Crystallography Open Database"}, "values": {"formation_energy_with_its_atom_put_in_its_element_eV": 2.33, "the_same_with_no_atom_moved_eV": 3.77, "element_as": "Si (space group Fd-3m)", "change_of_net_moment_muB": null}, "ground_state": {"method": "r²SCAN", "program": "dft", "energy_above_hull_meV_per_atom": 14, "magnetic_order": "none"}, "notes_on_the_results": {"notes": ["Relaxing moves the nearest atoms: 4 Se by up to 0.14 Å outwards. One Cu atom moves into the empty site and leaves its own, so the defect is an antisite beside a vacancy of Cu. The distances that shorten by 0.4 Å or more, to under 3.6 Å, are 1 Cu–Se from 4.12 to 2.36 Å, 1 Cu–Se from 5.49 to 2.38 Å and 1 Cu–Se from 5.64 to 2.39 Å.", "It has a moment of 0.46 μB. This cell's electrons don't divide between the spins in whole numbers, as a lone defect's would, so its moment is unsure. The crystal's gap in r²SCAN is 1.34 eV, and the vacancy leaves 4.0 holes in the valence band or near it. Electrons or holes crowd the band of so small a cell, and an estimate of that, 0.14 eV, has been taken off the energy. Even so, the vacancy's energy can lie 0.5 eV from a lone one's.", "A learned potential (PET-OMat) gave DFT its first guess, and found no other low minimum by pushing the atoms around this vacancy. Six further starting structures for DFT had a new bond or two between the vacancy's anions. Those gave no clearly lower form. The potential also relaxed nearby atoms of other elements into the empty site. Only its lowest result was a further starting structure for DFT, with one Cu moved in from 4.0 Å away. That led to the lowest form. No run began with a new bond between the anions around the site that the Cu left, which might lower the form with the moved Cu. A form with the site still empty could persist behind a barrier, which wasn't calculated. Such a search can miss a still lower form. Also relaxed: the same site from its first guess, 0.99 eV higher (its largest move is Mg's 0.21 Å); the same site from a starting structure with bonded anions, 1.36 eV higher (its largest move is Se's 0.91 Å and its shortest new contact is Se–Se at 2.61 Å). Part of that comparison is only on the relaxation's coarser k-points."]}, "run_times": {"this_property": ["The learned potential PET-OMat, relaxations of a supercell with a vacancy (63 atoms, 1 defect position): 33 s on 16 vCPUs (Intel Xeon).", "r²SCAN relaxation in a fixed cell, 15 runs (63 atoms, 4 k-points): from 50 s (8 steps) to 3.2 min (spin-polarised, 11 steps) on 16 vCPUs, summing to 20 min.", "r²SCAN relaxation in a fixed cell, 2 runs (4 k-points): 2.0 min (64 atoms, 5 steps) and 10 min (63 atoms, 6 steps) on 4 vCPUs (Intel Xeon).", "r²SCAN single point, 31 runs (63 atoms, spin-polarised): from 37 s (4 k-points) to 4.2 min (16 k-points) on 16 vCPUs, summing to 32 min.", "r²SCAN single point, 7 runs: from 8 s (16 atoms, 16 k-points) to 7.9 min (63 atoms, 4 k-points, spin-polarised) on 4 vCPUs (Intel Xeon), summing to 26 min.", "Together these used 16 vCPU-hours.", "Its runs, timed or not, include those on the perfect crystal, but not any shared ones behind its element's energy.", "Besides those, the learned potential PET-OMat, relaxations with an atom of another element moved into the empty site: 6 min on 16 vCPUs (AMD EPYC), for 64 vacancies at once."]}}